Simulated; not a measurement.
{"material": "amorphous Si₈₇Al₁₃ oxynitride with 87% N", "nominal_atomic_percent": {"Al": 5.54, "N": 49.95, "O": 7.46, "Si": 37.05}, "how_its_cells_were_made": "The learned potential PET-MAD-S 1.6 cooled 6 melts of about 101 atoms (starting temperature 4000 to 4200 K) at 89 to 92 K/ps, with its pressure corrected to DFT's, to 45% of their starting temperature, and then to 300 K in a few ps. VASP, in r²SCAN+rVV10 without spin, then relaxed each glass's atoms and volume at 0 K. Springs kept the hot anions from pairing. So fast a quench leaves more disorder than a real glass has, and the composition may really crystallise or unmix.", "cells": 6, "density": {"method": "The volume that VASP's r²SCAN+rVV10 gave after the learned potential's quench.", "known_error": "It was 4% from the measured density (root mean square) in 45 oxide glasses and dense films.", "g_per_cm3": 3.03}, "thermal_conductivity": {"method": "Calculated by the harmonic theory of Allen and Feldman, in r²SCAN+rVV10 without spin, by our plane-wave PAW DFT code. That relaxed each cell's atoms again at its volume, to 0.003 eV/Å, and found its force constants by perturbation theory, at 500 eV and Γ. They were interpolated to 4×4×4 wavevectors, with the long-ranged forces of the Born charges. A mode's diffusivity sums its couplings to the others by the heat flux, and we gave that sum's delta function a Gaussian's standard deviation of 1.8 meV, which is four spacings of the lower half of the modes. The modes have Bose–Einstein statistics, and the structure is frozen at every temperature. Anharmonicity, the long free paths of sound waves, any electrons' heat and a film's interfaces are left out.", "known_error": "It usually reads low, and it failed its check on films. For about 55 bulk oxide glasses at room temperature, it gave a median 0.8 of the measured value, and 0.65 to 1.1 for eight in ten. About a quarter of those were measured as diffusivities, which we multiplied by our own heat capacities. For 19 oxide and nitride films the median was 0.8 too, but that range was 0.5 to 1.6, and it predicted the changes between one laboratory's films no better than assuming none. In–Zn and In–Ga–Zn oxides read 0.45 to 0.75, and no oxide of Hf or Zr could be checked. Other temperatures are nearly unchecked, and the cold values can be much lower still, as Si₃N₄'s was at 100 K.", "numerical_tests": "In tests on three to fourteen oxide cells each, other k-points, a higher cutoff or HSE06 moved the value at 300 K by under 2%. Twice the atoms moved Al₂O₃'s by 2%, and SiO₂'s by −1 ± 8%. VASP's force constants, with our own sum, agreed within 3% in two cells.", "cautions": ["Some of these results are doubtful; see the notes after them."], "at_300_k_w_per_m_k": 1.42, "its_standard_error_over_the_cells": 0.03, "by_cell_at_300_k_w_per_m_k": {"1": 1.45, "2": 1.45, "3": 1.5, "4": 1.49, "5": 1.34, "6": 1.3}, "thermal_diffusivity_at_300_k_mm2_per_s": 0.676, "by_temperature_w_per_m_k": {"100 K": 0.502, "150 K": 0.827, "200 K": 1.08, "250 K": 1.28, "300 K": 1.42, "400 K": 1.62, "500 K": 1.74, "600 K": 1.81}, "notes_on_the_results": {"cautions": ["In every cell, halving or doubling the Gaussian changes the value at 100 K by 14 to 20%."]}}, "minimum_thermal_conductivity": {"method": "Cahill and Pohl's formula, for comparison, with the speeds of sound from Voigt's averages of VASP's r²SCAN+rVV10 elastic constants. For those a learned potential proposed how the ions follow a strain.", "known_error": "For about 75 oxides and nitrides, the value at 300 K was a median 1.0 times the measured one, and 0.7 to 1.6 for eight in ten. Such cells' Young's moduli average about a fifth under the measured ones, so the speeds are probably a tenth low.", "longitudinal_and_transverse_speeds_km_per_s": [9.74, 5.61], "at_300_k_w_per_m_k": 1.6, "at_high_temperature_w_per_m_k": 2.4}, "thermodynamics": {"method": "Our harmonic sums over the same r²SCAN+rVV10 modes of our DFT code, at constant volume.", "known_error": "They weren't checked against measurements. They leave out anharmonicity, expansion, the glass transition and the configurational entropy.", "heat_capacity_j_per_g_k": {"100 K": 0.163, "150 K": 0.315, "200 K": 0.458, "250 K": 0.585, "300 K": 0.693, "400 K": 0.854, "500 K": 0.96, "600 K": 1.03}, "vibrational_entropy_at_300_k_j_per_k_and_mole_of_atoms": 10.3, "zero_point_energy_mev_per_atom": 109.0}, "vibrations": {"method": "Our sums over the same harmonic r²SCAN+rVV10 modes and Allen–Feldman diffusivities of our DFT code, with the cells pooled. A participation ratio is 1 where all atoms share a mode's energy equally.", "known_error": "They weren't checked against measurements. In four cells of various glasses, VASP's wavenumbers agreed within about 5 cm⁻¹ (root mean square). So small a cell describes the lowest band poorly, and overstates a localised mode's participation ratio.", "columns": ["per cent of the modes", "their mean diffusivity in mm²/s", "per cent of the conductivity at 300 K", "their mean participation ratio at Γ", "per cent of the infrared intensity at Γ, by the Born charges of every cell"], "by_wavenumber_per_cm": {"0 to 100": [0.9, 2.927, 6.7, 0.14, 0.1], "100 to 200": [6.9, 1.062, 18.5, 0.45, 0.7], "200 to 300": [11.6, 0.823, 22.5, 0.49, 1.3], "300 to 400": [13.5, 0.747, 21.3, 0.49, 2.8], "400 to 500": [12.1, 0.608, 13.5, 0.48, 6.3], "500 to 600": [8.8, 0.522, 7.0, 0.43, 5.8], "600 to 700": [9.3, 0.391, 4.6, 0.39, 8.2], "700 to 800": [9.0, 0.234, 2.1, 0.29, 19.0], "800 to 900": [9.3, 0.218, 1.6, 0.24, 25.3], "900 to 1000": [8.6, 0.241, 1.2, 0.23, 16.5], "1000 to 1100": [6.2, 0.26, 0.7, 0.18, 10.3], "1100 to 1200": [3.2, 0.21, 0.2, 0.08, 3.0], "1200 to 1300": [0.7, 0.072, 0.0, 0.03, 0.9]}}, "dielectric_response": {"method": "Perturbation theory in r²SCAN+rVV10 by our DFT code, on a shifted 2×2×2 mesh, with the ions' part from the harmonic modes at Γ. One soft mode can dominate that part in a cell, so these are medians over every cell.", "known_error": "These weren't themselves checked against measurements. In 356 oxide cells both constants were a median 2% above those of a method in VASP, whose static constant erred by about 25% against measured oxides. That one was 1.6 to 1.8 times too high for five of nine films with much La or Zr, and only 0.4 to 0.6 of the four highest measured constants, those of Nb₂O₅, SrTa₂O₆, LaLuO₃ and a bismuth borate.", "electronic_dielectric_constant": 3.95, "static_dielectric_constant": 8.71, "mean_born_charges_e": {"Al": 2.79, "N": -2.42, "O": -2.07, "Si": 3.27}}, "run_times": ["r²SCAN+rVV10 relaxation, perturbation theory with a field and Allen–Feldman sums in our DFT code, 6 runs (101 to 103 atoms): 335 to 403 s each on 16 vCPUs (AMD EPYC)."]}